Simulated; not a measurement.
{"formula": "Ca5GeSi2", "space_group": "I4/mcm", "property": "relaxed structure and formation energy", "method": {"name": "r²SCAN", "program": "dft", "known_error": "On alloys and other crystals with few anions or none in our tests, it missed measured formation enthalpies by 0.05 eV per atom and volumes by 1.5% on average. Its competing phases and elements may have used one too. Put on one zero, their energies agreed within 0.13 meV per atom in nine of ten, but about one magnetic run in fifty ended in another state."}, "notes": ["A learned potential took the relaxation's first steps, and DFT finished it. No distortion of lower symmetry was looked for, except any that an order of spins or orbitals brings, so the crystal may be unstable against one.", "The hull is built from a list of measured and predicted phases of these elements, in the same method. Most of those were relaxed by a learned potential and then loosely by DFT, which in a few left the potential's cell as it was.", "A label such as Ca1 counts that element's sites, in the structure's order.", "The formation energy is relative to fcc Ca, diamond Ge and diamond Si.", "Our list of phases has no other structure of this formula, so none was compared."], "caution": "Some of these results are doubtful; see the notes after them.", "structure": {"cell": {"a": 7.65, "c": 14.799}, "sites": [["Ca", "4c", 0, 0, 0], ["Ca", "16l", 0.1808, 0.6808, 0.1387], ["Ge", "4a", 0, 0, 0.25], ["Si", "8h", 0.3877, 0.8877, 0]], "relaxed_in": "r²SCAN", "before_relaxation": {"source": "a calculated one from the Alexandria database", "space_group": "I4/mcm", "cell": {"a": 7.645, "c": 14.891}, "sites": [["Ca", "4c", 0, 0, 0], ["Ca", "16l", 0.1793, 0.6793, 0.1396], ["Ge", "4a", 0, 0, 0.25], ["Si", "8h", 0.3872, 0.8872, 0]]}}, "values": {"formation_energy_eV_per_atom": -0.633, "energy_above_hull_meV_per_atom": 0, "cohesive_energy_eV_per_atom": 3.59, "band_gap_eV": 0.0, "states_at_fermi_level_per_eV_per_atom": 0.23, "unenhanced_sommerfeld_coefficient_mJ_per_K2_per_mol_of_atoms": 0.54, "density_g_per_cm3": 2.52, "volume_Å3_per_atom": 27.06, "magnetic_order": "none", "dimensions_of_bonding": 3, "is_polar": false, "nearest_neighbours_Å": {"Si–Si": 2.43, "Ca–Si": 3.04, "Ca–Ge": 3.25}, "neighbours": {"Ca1": "4 Si at 3.09 Å, 8 Ca at 3.48 Å and 2 Ge at 3.70 Å", "Ca2": "3 Si (1 at 3.04 and 2 at 3.08 Å), 2 Ge at 3.25 Å and 8 Ca at 3.48 to 3.97 Å", "Ge": "10 Ca (8 at 3.25 and 2 at 3.70 Å)", "Si": "1 Si at 2.43 Å and 8 Ca (2 at 3.04, 4 at 3.08 and 2 at 3.09 Å)"}, "lowest_mixture_of_other_formulas": [{"formula": "Ca5Si3", "space_group": "I4/mcm", "share_of_atoms": 0.5, "formation_energy_eV_per_atom": -0.564, "structure_is_from": "the Materials Project"}, {"formula": "Ca2Ge", "space_group": "Pnma", "share_of_atoms": 0.375, "formation_energy_eV_per_atom": -0.723, "structure_is_from": "the Materials Project"}, {"formula": "CaSi", "space_group": "Cmcm", "share_of_atoms": 0.125, "formation_energy_eV_per_atom": -0.609, "structure_is_from": "the Materials Project"}], "energy_above_that_mixture_meV_per_atom": -3}, "notes_on_the_results": {"notes": ["The states at the Fermi level are averaged over about 0.1 eV. Its bands overlap so little that this average may be what gives it most of them, so they and the Sommerfeld coefficient are only rough.", "The relaxed crystal is itself among the listed phases, one from Alexandria.", "No moments survive from a start with parallel spins.", "It has no gap, as the valence and conduction bands overlap, by at least 0.15 eV."]}, "run_times": {"relaxation_and_ground_state": ["The learned potential PET-MAD, first guess at the structure, which DFT may not use (16 atoms): 13 s on 4 vCPUs (AMD EPYC).", "r²SCAN single point, 4 runs (16 atoms): from 10 s (75 k-points, light settings) to 41 s (3×3×3 k-mesh, spin-polarised) on 4 vCPUs (Intel Xeon), summing to 84 s.", "r²SCAN relaxation (16 atoms, 5×5×5 k-mesh, 5 steps): 34 s on 4 vCPUs (AMD EPYC).", "r²SCAN single point with band energies, 2 runs (16 atoms, 5×5×5 k-mesh): 13 s (bands at 22 k-points) and 23 s (bands at 70 k-points) on 4 vCPUs.", "r²SCAN single point with band energies (16 atoms, 5×5×5 k-mesh, bands at 199 k-points): 25 s on 16 vCPUs (AMD EPYC).", "Together these used 18 vCPU-minutes."]}}